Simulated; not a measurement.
{"formula": "Ti2NbFe5B2", "space_group": "P4/mbm", "property": "Bader charges", "method": {"name": "r²SCAN, with Bader's analysis of the density", "program": "our DFT code", "known_error": "In our tests on over 100 crystals, our DFT code's and VASP's mean charges of an element differed by 0.01 e in the median, and by about 0.3 e at most, in perchlorates, where our DFT code's match a calculation with all the electrons."}, "notes": ["Sites are numbered by element in the order of the structure's list, and are given only where an element's atoms differ by 0.05 e or more.", "A Bader charge is not an oxidation state: in a salt it's usually smaller, and in an alloy it also counts how the atoms share the space.", "Our own script averages the atoms' charges, and gives any maximum of the density on a bond between two like atoms of a non-metal or metalloid to those atoms.", "Electrons between the atoms, as in an electride, count as an atom's unless the density has a maximum there.", "The remaining notes are on the crystal's structure and ground state.", "r²SCAN puts the magnetic metals Cr, Fe and Co too low in energy beside many of their compounds, so one that has been made can seem unstable, most of all where that element is among its competing phases."], "structure": {"cell": {"a": 8.67, "c": 2.903}, "sites": [["Ti", "4g", 0.174, 0.674, 0], ["Nb", "2a", 0, 0, 0], ["Fe", "2c", 0, 0.5, 0.5], ["Fe", "8j", 0.0705, 0.2212, 0.5], ["B", "4g", 0.3797, 0.8797, 0]], "relaxed_in": "r²SCAN", "starting_structure": "a calculated one from the Alexandria database"}, "values": {"mean_charges_e": {"Ti": 1.48, "Nb": 0.85, "Fe": -0.48, "B": -0.7}, "charges_of_unlike_sites_e": {"Fe1": -0.27, "Fe2": -0.54}, "mean_basin_volumes_Å3": {"Ti": 9.2, "Nb": 12.9, "Fe": 12.2, "B": 8.3}}, "ground_state": {"method": "r²SCAN", "program": "our DFT code", "energy_above_hull_meV_per_atom": 202, "magnetic_order": "none"}, "run_times": {"this_property": ["Our DFT code, r²SCAN single point with Bader charges (20 atoms, 384 k-points): 2.1 min on 4 vCPUs (Intel Xeon)."]}}